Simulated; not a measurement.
{"material": "amorphous Al₀.₅Y₀.₅O₁.₀₉N₀.₂₇ on 4H-SiC", "family": "amorphous insulators on GaN and silicon carbide", "design": {"channel": "4H-SiC", "host": "Al", "guest": "Y", "share": 0.5, "nitrogen": 0.2}, "what": "one periodic stack of amorphous Al₀.₅Y₀.₅O₁.₀₉N₀.₂₇ and 4H-SiC(0001), with two interfaces", "formula": "Al22Y22C120H24N14O57Si120", "method": "Quenched from the melt with the learned potential PET-MAD, and partly relaxed in r²SCAN with the channel's inner planes held. The barriers use this stack's line-up, HSE06 edges for the channel, and dielectric-dependent PBE0 edges for the vibrating glass. The channel is two mirrored halves, whose backs are capped with hydrogen and face each other across a gap.", "check_against_measurements": {"summary": "Barriers for holes were compared with 18 photoemission values from three groups, mostly of simple oxides on GaN. A change of insulator within one group's values was 0.63 eV off, against 1.03 eV for predicting no change, but among the metal oxides alone it was hardly better than predicting no change. Barriers for electrons failed the same check (1.6 eV off, no better than no change), and oxynitrides, the interface's own dipole and the other properties are unchecked.", "properties": {"barrier for holes": {"bar": "missed, with an error in a change of 0.63 eV, where 0.5 was allowed and predicting no change gives 1.03", "least_change_taken_as_resolved": "0.65 eV"}}, "failed": {"barrier for electrons": "an error in a change of 1.63 eV, against a bar of 0.50 and 1.60 for predicting no change"}}, "known_limit": "Against 12 measured cases on GaN and SiC, ten of this method's conduction edges were within about 0.8 eV, as often high as low. MgO's was about 3 eV too low, and that of an oxide of Al and Ti 1.5 eV too high. So a change in the barrier for electrons between insulators was no better than predicting none.", "caveats": ["By our own rule, a cell is partly crystallised if its cations' strongest Bragg peak is over half a perfect crystal's. Glassy ones have 0.15 to 0.4 of it, and some lie between.", "The hybrid's gaps of these glasses can miss those of real films by about 2 eV either way. Silica's is 9.9 eV against a measured 8.9 (Afanas'ev and Stesmans, 2000), and MgO's barriers on GaN are 2.3 eV for holes and 0.1 for electrons, against a measured 1.2 and 2.8 (Supardan and colleagues, 2019)."], "against_photoemission": "This very pair wasn't compared. In the check's Al₂O₃ on 4H-SiC, the insulator's conduction edge over the channel's valence edge is 0.82 eV below one group's measured value, and the barrier for holes is 0.71 eV above one group's measured value. In the check's Al₂Hf₂O₇ on 4H-SiC, the insulator's conduction edge over the channel's valence edge is 0.24 eV below one group's measured value, and the barrier for holes is 1.01 eV above one group's measured value. Nitrogen moves the valence edge, and this design may miss by another amount.", "quench_ps": 13.8, "partly_crystallised": false, "strongest_bragg_peak_of_the_cations": 0.24, "barriers_ev": {"electrons": 0.504, "holes": 1.253}, "r2scan_gap_at_one_k_point_ev": 1.288, "largest_force_left_ev_angstrom": 0.051, "structure_from_learned_potential": {"lattice_angstrom": [[9.228, 5.328, 0.0], [-9.228, 5.328, 0.0], [0.0, 0.0, 45.497]], "sites_fractional": [["Si", 0.0038, 0.5028, 0.6026], ["Si", 0.1716, 0.8324, 0.6018], ["Si", 0.0062, 0.0015, 0.6033], ["Si", 0.1707, 0.333, 0.5998], ["Si", 0.3311, 0.6651, 0.6024], ["Si", 0.3356, 0.1636, 0.6046], ["Si", 0.5027, 0.4996, 0.6039], ["Si", 0.659, 0.8266, 0.6032], ["Si", 0.5032, 0.0014, 0.6034], ["Si", 0.6706, 0.3361, 0.6032], ["Si", 0.8353, 0.675, 0.6026], ["Si", 0.8369, 0.1668, 0.603], ["C", 0.1671, 0.6656, 0.5878], ["C", 0.3367, 0.9998, 0.5891], ["C", 0.1693, 0.1652, 0.5882], ["C", 0.3362, 0.5019, 0.5882], ["C", 0.4981, 0.8329, 0.589], ["C", 0.5025, 0.3318, 0.5895], ["C", 0.6663, 0.6667, 0.5885], ["C", 0.8333, 0.9974, 0.5907], ["C", 0.6708, 0.1684, 0.5895], ["C", 0.8363, 0.5042, 0.5898], ["C", 0.0054, 0.8363, 0.5888], ["C", 0.0009, 0.3338, 0.589], ["Si", 0.1666, 0.6664, 0.5466], ["Si", 0.334, 0.0003, 0.5474], ["Si", 0.1673, 0.1659, 0.547], ["Si", 0.3344, 0.5007, 0.5469], ["Si", 0.4994, 0.833, 0.5473], ["Si", 0.5003, 0.3329, 0.5477], ["Si", 0.6662, 0.6664, 0.5472], ["Si", 0.8332, 0.9993, 0.5477], ["Si", 0.6671, 0.167, 0.5474], ["Si", 0.8335, 0.5009, 0.5475], ["Si", 0.0011, 0.8342, 0.5471], ["Si", 0.9997, 0.3334, 0.547], ["C", 0.1667, 0.5, 0.5333], ["C", 0.3333, 0.8333, 0.5333], ["C", 0.1667, 1.0, 0.5333], ["C", 0.3333, 0.3333, 0.5333], ["C", 0.5, 0.6667, 0.5333], ["C", 0.5, 0.1667, 0.5333], ["C", 0.6667, 0.5, 0.5333], ["C", 0.8333, 0.8333, 0.5333], ["C", 0.6667, 1.0, 0.5333], ["C", 0.8333, 0.3333, 0.5333], ["C", 0.0, 0.6667, 0.5333], ["C", 0.0, 0.1667, 0.5333], ["Si", 0.1667, 0.5, 0.4917], ["Si", 0.3333, 0.8333, 0.4917], ["Si", 0.1667, 1.0, 0.4917], ["Si", 0.3333, 0.3333, 0.4917], ["Si", 0.5, 0.6667, 0.4917], ["Si", 0.5, 0.1667, 0.4917], ["Si", 0.6667, 0.5, 0.4917], ["Si", 0.8333, 0.8333, 0.4917], ["Si", 0.6667, 1.0, 0.4917], ["Si", 0.8333, 0.3333, 0.4917], ["Si", 0.0, 0.6667, 0.4917], ["Si", 0.0, 0.1667, 0.4917], ["C", 0.1667, 0.6667, 0.4778], ["C", 0.3333, 0.0, 0.4778], ["C", 0.1667, 0.1667, 0.4778], ["C", 0.3333, 0.5, 0.4778], ["C", 0.5, 0.8333, 0.4778], ["C", 0.5, 0.3333, 0.4778], ["C", 0.6667, 0.6667, 0.4778], ["C", 0.8333, 0.0, 0.4778], ["C", 0.6667, 0.1667, 0.4778], ["C", 0.8333, 0.5, 0.4778], ["C", 0.0, 0.8333, 0.4778], ["C", 0.0, 0.3333, 0.4778], ["Si", 0.1667, 0.6667, 0.4363], ["Si", 0.3333, 0.0, 0.4363], ["Si", 0.1667, 0.1667, 0.4363], ["Si", 0.3333, 0.5, 0.4363], ["Si", 0.5, 0.8333, 0.4363], ["Si", 0.5, 0.3333, 0.4363], ["Si", 0.6667, 0.6667, 0.4363], ["Si", 0.8333, 0.0, 0.4363], ["Si", 0.6667, 0.1667, 0.4363], ["Si", 0.8333, 0.5, 0.4363], ["Si", 0.0, 0.8333, 0.4363], ["Si", 0.0, 0.3333, 0.4363], ["C", 1.0, 0.5, 0.4226], ["C", 0.1667, 0.8333, 0.4226], ["C", 0.0, 0.0, 0.4226], ["C", 0.1667, 0.3333, 0.4226], ["C", 0.3333, 0.6667, 0.4226], ["C", 0.3333, 0.1667, 0.4226], ["C", 0.5, 0.5, 0.4226], ["C", 0.6667, 0.8333, 0.4226], ["C", 0.5, 1.0, 0.4226], ["C", 0.6667, 0.3333, 0.4226], ["C", 0.8333, 0.6667, 0.4226], ["C", 0.8333, 0.1667, 0.4226], ["Si", 1.0, 0.5, 0.381], ["Si", 0.1667, 0.8333, 0.381], ["Si", 0.0, 0.0, 0.381], ["Si", 0.1667, 0.3333, 0.381], ["Si", 0.3333, 0.6667, 0.381], ["Si", 0.3333, 0.1667, 0.381], ["Si", 0.5, 0.5, 0.381], ["Si", 0.6667, 0.8333, 0.381], ["Si", 0.5, 1.0, 0.381], ["Si", 0.6667, 0.3333, 0.381], ["Si", 0.8333, 0.6667, 0.381], ["Si", 0.8333, 0.1667, 0.381], ["C", 0.1667, 0.6667, 0.3671], ["C", 0.3333, 0.0, 0.3671], ["C", 0.1667, 0.1667, 0.3671], ["C", 0.3333, 0.5, 0.3671], ["C", 0.5, 0.8333, 0.3671], ["C", 0.5, 0.3333, 0.3671], ["C", 0.6667, 0.6667, 0.3671], ["C", 0.8333, 0.0, 0.3671], ["C", 0.6667, 0.1667, 0.3671], ["C", 0.8333, 0.5, 0.3671], ["C", 0.0, 0.8333, 0.3671], ["C", 0.0, 0.3333, 0.3671], ["H", 0.1667, 0.6667, 0.3436], ["H", 0.3333, 0.0, 0.3436], ["H", 0.1667, 0.1667, 0.3436], ["H", 0.3333, 0.5, 0.3436], ["H", 0.5, 0.8333, 0.3436], ["H", 0.5, 0.3333, 0.3436], ["H", 0.6667, 0.6667, 0.3436], ["H", 0.8333, 0.0, 0.3436], ["H", 0.6667, 0.1667, 0.3436], ["H", 0.8333, 0.5, 0.3436], ["H", 0.0, 0.8333, 0.3436], ["H", 0.0, 0.3333, 0.3436], ["Si", 0.9984, 0.5085, 0.0007], ["Si", 0.1657, 0.8359, 0.0006], ["Si", 0.0042, 0.0064, 0.9987], ["Si", 0.1686, 0.3382, 0.0074], ["Si", 0.329, 0.6677, 0.0], ["Si", 0.339, 0.1734, 0.9997], ["Si", 0.5028, 0.5023, 0.9995], ["Si", 0.663, 0.8342, 0.9986], ["Si", 0.4956, 0.999, 0.998], ["Si", 0.6632, 0.3357, 0.9997], ["Si", 0.8326, 0.6705, 0.9997], ["Si", 0.8314, 0.1728, 0.9985], ["C", 0.1653, 0.67, 0.0145], ["C", 0.3331, 0.0035, 0.0133], ["C", 0.1693, 0.1703, 0.0135], ["C", 0.3354, 0.5038, 0.0141], ["C", 0.498, 0.8348, 0.0132], ["C", 0.4995, 0.3364, 0.0147], ["C", 0.6662, 0.6708, 0.0134], ["C", 0.8344, 0.0048, 0.0113], ["C", 0.6646, 0.1662, 0.0128], ["C", 0.8313, 0.5031, 0.0146], ["C", 0.0006, 0.8392, 0.0135], ["C", 0.9994, 0.3375, 0.013], ["Si", 0.1663, 0.6678, 0.0556], ["Si", 0.3341, 0.0008, 0.0551], ["Si", 0.1674, 0.1666, 0.056], ["Si", 0.3345, 0.5011, 0.0561], ["Si", 0.4999, 0.8341, 0.0548], ["Si", 0.5005, 0.3339, 0.0555], ["Si", 0.6667, 0.6672, 0.055], ["Si", 0.8328, 0.0003, 0.0544], ["Si", 0.6658, 0.1658, 0.0547], ["Si", 0.8327, 0.5009, 0.0554], ["Si", 0.9998, 0.8342, 0.0551], ["Si", 0.999, 0.3338, 0.0559], ["C", 0.1667, 0.5, 0.0691], ["C", 0.3333, 0.8333, 0.0691], ["C", 0.1667, 1.0, 0.0691], ["C", 0.3333, 0.3333, 0.0691], ["C", 0.5, 0.6667, 0.0691], ["C", 0.5, 0.1667, 0.0691], ["C", 0.6667, 0.5, 0.0691], ["C", 0.8333, 0.8333, 0.0691], ["C", 0.6667, 1.0, 0.0691], ["C", 0.8333, 0.3333, 0.0691], ["C", 0.0, 0.6667, 0.0691], ["C", 0.0, 0.1667, 0.0691], ["Si", 0.1667, 0.5, 0.1107], ["Si", 0.3333, 0.8333, 0.1107], ["Si", 0.1667, 1.0, 0.1107], ["Si", 0.3333, 0.3333, 0.1107], ["Si", 0.5, 0.6667, 0.1107], ["Si", 0.5, 0.1667, 0.1107], ["Si", 0.6667, 0.5, 0.1107], ["Si", 0.8333, 0.8333, 0.1107], ["Si", 0.6667, 1.0, 0.1107], ["Si", 0.8333, 0.3333, 0.1107], ["Si", 0.0, 0.6667, 0.1107], ["Si", 0.0, 0.1667, 0.1107], ["C", 0.1667, 0.6667, 0.1245], ["C", 0.3333, 0.0, 0.1245], ["C", 0.1667, 0.1667, 0.1245], ["C", 0.3333, 0.5, 0.1245], ["C", 0.5, 0.8333, 0.1245], ["C", 0.5, 0.3333, 0.1245], ["C", 0.6667, 0.6667, 0.1245], ["C", 0.8333, 0.0, 0.1245], ["C", 0.6667, 0.1667, 0.1245], ["C", 0.8333, 0.5, 0.1245], ["C", 0.0, 0.8333, 0.1245], ["C", 0.0, 0.3333, 0.1245], ["Si", 0.1667, 0.6667, 0.166], ["Si", 0.3333, 0.0, 0.166], ["Si", 0.1667, 0.1667, 0.166], ["Si", 0.3333, 0.5, 0.166], ["Si", 0.5, 0.8333, 0.166], ["Si", 0.5, 0.3333, 0.166], ["Si", 0.6667, 0.6667, 0.166], ["Si", 0.8333, 0.0, 0.166], ["Si", 0.6667, 0.1667, 0.166], ["Si", 0.8333, 0.5, 0.166], ["Si", 0.0, 0.8333, 0.166], ["Si", 0.0, 0.3333, 0.166], ["C", 1.0, 0.5, 0.1797], ["C", 0.1667, 0.8333, 0.1797], ["C", 0.0, 0.0, 0.1797], ["C", 0.1667, 0.3333, 0.1797], ["C", 0.3333, 0.6667, 0.1797], ["C", 0.3333, 0.1667, 0.1797], ["C", 0.5, 0.5, 0.1797], ["C", 0.6667, 0.8333, 0.1797], ["C", 0.5, 1.0, 0.1797], ["C", 0.6667, 0.3333, 0.1797], ["C", 0.8333, 0.6667, 0.1797], ["C", 0.8333, 0.1667, 0.1797], ["Si", 1.0, 0.5, 0.2214], ["Si", 0.1667, 0.8333, 0.2214], ["Si", 0.0, 0.0, 0.2214], ["Si", 0.1667, 0.3333, 0.2214], ["Si", 0.3333, 0.6667, 0.2214], ["Si", 0.3333, 0.1667, 0.2214], ["Si", 0.5, 0.5, 0.2214], ["Si", 0.6667, 0.8333, 0.2214], ["Si", 0.5, 1.0, 0.2214], ["Si", 0.6667, 0.3333, 0.2214], ["Si", 0.8333, 0.6667, 0.2214], ["Si", 0.8333, 0.1667, 0.2214], ["C", 0.1667, 0.6667, 0.2352], ["C", 0.3333, 0.0, 0.2352], ["C", 0.1667, 0.1667, 0.2352], ["C", 0.3333, 0.5, 0.2352], ["C", 0.5, 0.8333, 0.2352], ["C", 0.5, 0.3333, 0.2352], ["C", 0.6667, 0.6667, 0.2352], ["C", 0.8333, 0.0, 0.2352], ["C", 0.6667, 0.1667, 0.2352], ["C", 0.8333, 0.5, 0.2352], ["C", 0.0, 0.8333, 0.2352], ["C", 0.0, 0.3333, 0.2352], ["H", 0.1667, 0.6667, 0.2587], ["H", 0.3333, 0.0, 0.2587], ["H", 0.1667, 0.1667, 0.2587], ["H", 0.3333, 0.5, 0.2587], ["H", 0.5, 0.8333, 0.2587], ["H", 0.5, 0.3333, 0.2587], ["H", 0.6667, 0.6667, 0.2587], ["H", 0.8333, 0.0, 0.2587], ["H", 0.6667, 0.1667, 0.2587], ["H", 0.8333, 0.5, 0.2587], ["H", 0.0, 0.8333, 0.2587], ["H", 0.0, 0.3333, 0.2587], ["Al", 0.4907, 0.9834, 0.6763], ["Y", 0.6493, 0.6056, 0.7362], ["Y", 0.0276, 0.3102, 0.7932], ["O", 0.2818, 0.3566, 0.6875], ["Al", 0.7921, 0.9715, 0.7949], ["O", 0.0455, 0.3889, 0.7434], ["Y", 0.4016, 0.8633, 0.7937], ["Al", 0.169, 0.1337, 0.9328], ["Al", 0.9012, 0.7285, 0.7815], ["Y", 0.5168, 0.3081, 0.8455], ["O", 0.025, 0.0335, 0.9627], ["O", 0.4558, 0.3484, 0.7505], ["O", 0.1783, 0.3288, 0.6358], ["O", 0.1801, 0.8206, 0.6382], ["O", 0.1895, 0.4105, 0.8374], ["N", 0.5443, 0.3875, 0.9052], ["Y", 0.8317, 0.207, 0.7268], ["O", 0.284, 0.8437, 0.8353], ["O", 0.967, 0.0934, 0.8167], ["O", 0.6584, 0.8402, 0.9626], ["O", 0.2682, 0.32, 0.9261], ["O", 0.6374, 0.8147, 0.6394], ["O", 0.6955, 0.343, 0.6401], ["N", 0.3247, 0.1579, 0.6419], ["Y", 0.0707, 0.3458, 0.6734], ["O", 0.6925, 0.2659, 0.7485], ["Al", 0.3482, 0.4859, 0.813], ["O", 0.162, 0.028, 0.7187], ["Y", 0.1203, 0.0002, 0.8106], ["O", 0.8768, 0.0953, 0.7639], ["O", 0.311, 0.2687, 0.8681], ["O", 0.3943, 0.0709, 0.7616], ["O", 0.879, 0.2238, 0.8702], ["Y", 0.0426, 0.5956, 0.7301], ["Al", 0.7609, 0.4002, 0.7761], ["O", 0.1667, 0.8321, 0.9643], ["Al", 0.4444, 0.2355, 0.7806], ["O", 0.8995, 0.4211, 0.8026], ["Y", 0.1745, 0.9764, 0.6707], ["O", 0.0323, 0.544, 0.8577], ["O", 0.3125, 0.6631, 0.6389], ["Al", 0.3642, 0.7259, 0.7201], ["N", 0.2652, 0.7775, 0.7462], ["Al", 0.8895, 0.7996, 0.8579], ["O", 0.5244, 0.5186, 0.822], ["O", 0.8382, 0.1981, 0.9614], ["O", 0.6352, 0.4557, 0.7012], ["Al", 0.7295, 0.4967, 0.8949], ["O", 0.845, 0.1734, 0.6409], ["O", 0.4708, 0.9795, 0.9618], ["Al", 0.6439, 0.7328, 0.8825], ["Al", 0.8243, 0.3596, 0.9477], ["Al", 0.9014, 0.5354, 0.8316], ["N", 0.4414, 0.6073, 0.8894], ["Al", 0.508, 0.3498, 0.945], ["O", 0.3193, 0.8347, 0.9094], ["Y", 0.5176, 0.2317, 0.7171], ["O", 0.9838, 0.5054, 0.9651], ["O", 0.0174, 0.5104, 0.6395], ["N", 0.7583, 0.7909, 0.7806], ["N", 0.8793, 0.691, 0.8229], ["O", 0.228, 0.0139, 0.9188], ["Al", 0.2315, 0.9388, 0.7434], ["O", 0.3677, 0.0127, 0.6954], ["Al", 0.3881, 0.4096, 0.8968], ["Al", 0.7531, 0.2451, 0.6614], ["O", 0.8447, 0.6831, 0.9644], ["Y", 0.6756, 0.028, 0.8562], ["O", 0.8818, 0.3735, 0.688], ["Y", 0.2965, 0.9811, 0.8738], ["O", 0.6496, 0.1338, 0.6905], ["O", 0.5194, 0.0136, 0.639], ["N", 0.6557, 0.3318, 0.9629], ["Y", 0.9815, 0.6897, 0.9321], ["O", 0.5213, 0.1083, 0.8618], ["N", 0.8651, 0.4529, 0.9126], ["O", 0.9439, 0.1227, 0.6984], ["O", 0.6101, 0.3281, 0.7997], ["O", 0.334, 0.1752, 0.8123], ["N", 0.4464, 0.6145, 0.7274], ["Y", 0.4572, 0.7465, 0.9298], ["O", 0.6415, 0.9877, 0.8074], ["Y", 0.0787, 0.1863, 0.8642], ["O", 0.0083, 0.9993, 0.64], ["Y", 0.9491, 0.9617, 0.736], ["O", 0.3442, 0.1809, 0.9634], ["Al", 0.6867, 0.6899, 0.8168], ["O", 0.2135, 0.5912, 0.6917], ["N", 0.807, 0.6974, 0.8928], ["Y", 0.8128, 0.5508, 0.6709], ["Y", 0.2809, 0.3973, 0.7356], ["O", 0.8369, 0.6974, 0.6379], ["N", 0.0705, 0.8862, 0.7689], ["O", 0.071, 0.9529, 0.8579], ["O", 0.7592, 0.4268, 0.8584], ["Al", 0.3155, 0.9426, 0.9406], ["Al", 0.8946, 0.3919, 0.8777], ["O", 0.7988, 0.7974, 0.7047], ["Y", 0.4558, 0.6292, 0.6712], ["N", 0.4932, 0.4926, 0.6408], ["Al", 0.1572, 0.6659, 0.6598], ["O", 0.488, 0.8359, 0.6921], ["O", 0.0429, 0.7003, 0.6869], ["O", 0.3157, 0.6517, 0.9653], ["O", 0.6598, 0.8996, 0.9006], ["N", 0.8438, 0.5742, 0.757], ["N", 0.7283, 0.8239, 0.8469], ["O", 0.2492, 0.3778, 0.7834], ["Al", 0.3368, 0.325, 0.6526], ["O", 0.5016, 0.4935, 0.9643], ["Y", 0.8305, 0.0123, 0.9342], ["Y", 0.8213, 0.9387, 0.6666], ["Y", 0.2704, 0.6372, 0.8558], ["O", 0.0182, 0.0927, 0.908], ["O", 0.3757, 0.6648, 0.8128]]}, "structure_after_r2scan": {"lattice_angstrom": [[9.228, 5.328, 0.0], [-9.228, 5.328, 0.0], [0.0, 0.0, 45.497]], "sites_fractional": [["Si", 0.0032, 0.4995, 0.6023], ["Si", 0.1708, 0.8292, 0.6018], ["Si", 0.0071, 0.0011, 0.6028], ["Si", 0.1722, 0.3327, 0.6], ["Si", 0.331, 0.664, 0.602], ["Si", 0.3355, 0.1612, 0.604], ["Si", 0.5029, 0.4971, 0.6041], ["Si", 0.6579, 0.8252, 0.6029], ["Si", 0.5034, 0.9991, 0.603], ["Si", 0.6708, 0.3334, 0.6034], ["Si", 0.8353, 0.6744, 0.6028], ["Si", 0.8378, 0.1654, 0.6028], ["C", 0.1665, 0.6633, 0.5876], ["C", 0.3362, 0.997, 0.589], ["C", 0.1697, 0.1652, 0.5879], ["C", 0.3372, 0.5011, 0.5882], ["C", 0.4979, 0.8314, 0.5886], ["C", 0.5033, 0.3303, 0.5895], ["C", 0.6663, 0.6652, 0.5886], ["C", 0.8331, 0.9956, 0.5906], ["C", 0.6712, 0.1669, 0.5894], ["C", 0.8359, 0.503, 0.5901], ["C", 0.0053, 0.8346, 0.5888], ["C", 0.0019, 0.3319, 0.5888], ["Si", 0.1665, 0.666, 0.5466], ["Si", 0.3339, 0.9997, 0.5474], ["Si", 0.1673, 0.1659, 0.5469], ["Si", 0.3346, 0.5006, 0.547], ["Si", 0.4992, 0.8327, 0.5471], ["Si", 0.5006, 0.3327, 0.5478], ["Si", 0.666, 0.6659, 0.5473], ["Si", 0.8331, 0.999, 0.5477], ["Si", 0.6672, 0.1668, 0.5475], ["Si", 0.8334, 0.5008, 0.5477], ["Si", 0.0011, 0.8337, 0.5472], ["Si", 0.0001, 0.3331, 0.547], ["C", 0.1667, 0.5, 0.5333], ["C", 0.3333, 0.8333, 0.5333], ["C", 0.1667, 1.0, 0.5333], ["C", 0.3333, 0.3333, 0.5333], ["C", 0.5, 0.6667, 0.5333], ["C", 0.5, 0.1667, 0.5333], ["C", 0.6667, 0.5, 0.5333], ["C", 0.8333, 0.8333, 0.5333], ["C", 0.6667, 1.0, 0.5333], ["C", 0.8333, 0.3333, 0.5333], ["C", 0.0, 0.6667, 0.5333], ["C", 0.0, 0.1667, 0.5333], ["Si", 0.1667, 0.5, 0.4917], ["Si", 0.3333, 0.8333, 0.4917], ["Si", 0.1667, 1.0, 0.4917], ["Si", 0.3333, 0.3333, 0.4917], ["Si", 0.5, 0.6667, 0.4917], ["Si", 0.5, 0.1667, 0.4917], ["Si", 0.6667, 0.5, 0.4917], ["Si", 0.8333, 0.8333, 0.4917], ["Si", 0.6667, 1.0, 0.4917], ["Si", 0.8333, 0.3333, 0.4917], ["Si", 0.0, 0.6667, 0.4917], ["Si", 0.0, 0.1667, 0.4917], ["C", 0.1667, 0.6667, 0.4778], ["C", 0.3333, 0.0, 0.4778], ["C", 0.1667, 0.1667, 0.4778], ["C", 0.3333, 0.5, 0.4778], ["C", 0.5, 0.8333, 0.4778], ["C", 0.5, 0.3333, 0.4778], ["C", 0.6667, 0.6667, 0.4778], ["C", 0.8333, 0.0, 0.4778], ["C", 0.6667, 0.1667, 0.4778], ["C", 0.8333, 0.5, 0.4778], ["C", 0.0, 0.8333, 0.4778], ["C", 0.0, 0.3333, 0.4778], ["Si", 0.1667, 0.6667, 0.4363], ["Si", 0.3333, 0.0, 0.4363], ["Si", 0.1667, 0.1667, 0.4363], ["Si", 0.3333, 0.5, 0.4363], ["Si", 0.5, 0.8333, 0.4363], ["Si", 0.5, 0.3333, 0.4363], ["Si", 0.6667, 0.6667, 0.4363], ["Si", 0.8333, 0.0, 0.4363], ["Si", 0.6667, 0.1667, 0.4363], ["Si", 0.8333, 0.5, 0.4363], ["Si", 0.0, 0.8333, 0.4363], ["Si", 0.0, 0.3333, 0.4363], ["C", 1.0, 0.5, 0.4226], ["C", 0.1667, 0.8333, 0.4226], ["C", 0.0, 0.0, 0.4226], ["C", 0.1667, 0.3333, 0.4226], ["C", 0.3333, 0.6667, 0.4226], ["C", 0.3333, 0.1667, 0.4226], ["C", 0.5, 0.5, 0.4226], ["C", 0.6667, 0.8333, 0.4226], ["C", 0.5, 1.0, 0.4226], ["C", 0.6667, 0.3333, 0.4226], ["C", 0.8333, 0.6667, 0.4226], ["C", 0.8333, 0.1667, 0.4226], ["Si", 1.0, 0.5, 0.381], ["Si", 0.1667, 0.8333, 0.381], ["Si", 0.0, 0.0, 0.381], ["Si", 0.1667, 0.3333, 0.381], ["Si", 0.3333, 0.6667, 0.381], ["Si", 0.3333, 0.1667, 0.381], ["Si", 0.5, 0.5, 0.381], ["Si", 0.6667, 0.8333, 0.381], ["Si", 0.5, 1.0, 0.381], ["Si", 0.6667, 0.3333, 0.381], ["Si", 0.8333, 0.6667, 0.381], ["Si", 0.8333, 0.1667, 0.381], ["C", 0.1667, 0.6667, 0.3671], ["C", 0.3333, 0.0, 0.3671], ["C", 0.1667, 0.1667, 0.3671], ["C", 0.3333, 0.5, 0.3671], ["C", 0.5, 0.8333, 0.3671], ["C", 0.5, 0.3333, 0.3671], ["C", 0.6667, 0.6667, 0.3671], ["C", 0.8333, 0.0, 0.3671], ["C", 0.6667, 0.1667, 0.3671], ["C", 0.8333, 0.5, 0.3671], ["C", 0.0, 0.8333, 0.3671], ["C", 0.0, 0.3333, 0.3671], ["H", 0.1667, 0.6667, 0.3436], ["H", 0.3333, 0.0, 0.3436], ["H", 0.1667, 0.1667, 0.3436], ["H", 0.3333, 0.5, 0.3436], ["H", 0.5, 0.8333, 0.3436], ["H", 0.5, 0.3333, 0.3436], ["H", 0.6667, 0.6667, 0.3436], ["H", 0.8333, 0.0, 0.3436], ["H", 0.6667, 0.1667, 0.3436], ["H", 0.8333, 0.5, 0.3436], ["H", 0.0, 0.8333, 0.3436], ["H", 0.0, 0.3333, 0.3436], ["Si", 0.9968, 0.5055, 0.0008], ["Si", 0.1633, 0.8323, 0.9999], ["Si", 0.0016, 0.004, 0.9989], ["Si", 0.1659, 0.3359, 0.0074], ["Si", 0.3275, 0.6658, 0.9997], ["Si", 0.3337, 0.1716, 0.9988], ["Si", 0.4994, 0.4995, 0.9987], ["Si", 0.6612, 0.8318, 0.9981], ["Si", 0.4934, 0.9972, 0.9977], ["Si", 0.662, 0.333, 0.0001], ["Si", 0.8307, 0.6679, 0.9992], ["Si", 0.8293, 0.1681, 0.9988], ["C", 0.164, 0.6679, 0.0143], ["C", 0.3301, 0.0021, 0.0126], ["C", 0.1664, 0.1684, 0.0138], ["C", 0.3334, 0.5016, 0.0138], ["C", 0.4966, 0.8332, 0.013], ["C", 0.4967, 0.334, 0.0141], ["C", 0.6636, 0.6676, 0.0128], ["C", 0.832, 0.0014, 0.0116], ["C", 0.6629, 0.1638, 0.013], ["C", 0.83, 0.5013, 0.0146], ["C", 0.9989, 0.8364, 0.0131], ["C", 0.9972, 0.3347, 0.0133], ["Si", 0.1661, 0.6674, 0.0554], ["Si", 0.3334, 0.0007, 0.0546], ["Si", 0.1671, 0.1663, 0.056], ["Si", 0.3343, 0.5007, 0.056], ["Si", 0.4995, 0.8338, 0.0546], ["Si", 0.4998, 0.3334, 0.0552], ["Si", 0.6661, 0.6664, 0.0546], ["Si", 0.8322, 0.9995, 0.0544], ["Si", 0.6654, 0.165, 0.0547], ["Si", 0.8326, 0.5008, 0.0553], ["Si", 0.9995, 0.8336, 0.0548], ["Si", 0.9987, 0.3333, 0.056], ["C", 0.1667, 0.5, 0.0691], ["C", 0.3333, 0.8333, 0.0691], ["C", 0.1667, 1.0, 0.0691], ["C", 0.3333, 0.3333, 0.0691], ["C", 0.5, 0.6667, 0.0691], ["C", 0.5, 0.1667, 0.0691], ["C", 0.6667, 0.5, 0.0691], ["C", 0.8333, 0.8333, 0.0691], ["C", 0.6667, 1.0, 0.0691], ["C", 0.8333, 0.3333, 0.0691], ["C", 0.0, 0.6667, 0.0691], ["C", 0.0, 0.1667, 0.0691], ["Si", 0.1667, 0.5, 0.1107], ["Si", 0.3333, 0.8333, 0.1107], ["Si", 0.1667, 1.0, 0.1107], ["Si", 0.3333, 0.3333, 0.1107], ["Si", 0.5, 0.6667, 0.1107], ["Si", 0.5, 0.1667, 0.1107], ["Si", 0.6667, 0.5, 0.1107], ["Si", 0.8333, 0.8333, 0.1107], ["Si", 0.6667, 1.0, 0.1107], ["Si", 0.8333, 0.3333, 0.1107], ["Si", 0.0, 0.6667, 0.1107], ["Si", 0.0, 0.1667, 0.1107], ["C", 0.1667, 0.6667, 0.1245], ["C", 0.3333, 0.0, 0.1245], ["C", 0.1667, 0.1667, 0.1245], ["C", 0.3333, 0.5, 0.1245], ["C", 0.5, 0.8333, 0.1245], ["C", 0.5, 0.3333, 0.1245], ["C", 0.6667, 0.6667, 0.1245], ["C", 0.8333, 0.0, 0.1245], ["C", 0.6667, 0.1667, 0.1245], ["C", 0.8333, 0.5, 0.1245], ["C", 0.0, 0.8333, 0.1245], ["C", 0.0, 0.3333, 0.1245], ["Si", 0.1667, 0.6667, 0.166], ["Si", 0.3333, 0.0, 0.166], ["Si", 0.1667, 0.1667, 0.166], ["Si", 0.3333, 0.5, 0.166], ["Si", 0.5, 0.8333, 0.166], ["Si", 0.5, 0.3333, 0.166], ["Si", 0.6667, 0.6667, 0.166], ["Si", 0.8333, 0.0, 0.166], ["Si", 0.6667, 0.1667, 0.166], ["Si", 0.8333, 0.5, 0.166], ["Si", 0.0, 0.8333, 0.166], ["Si", 0.0, 0.3333, 0.166], ["C", 1.0, 0.5, 0.1797], ["C", 0.1667, 0.8333, 0.1797], ["C", 0.0, 0.0, 0.1797], ["C", 0.1667, 0.3333, 0.1797], ["C", 0.3333, 0.6667, 0.1797], ["C", 0.3333, 0.1667, 0.1797], ["C", 0.5, 0.5, 0.1797], ["C", 0.6667, 0.8333, 0.1797], ["C", 0.5, 1.0, 0.1797], ["C", 0.6667, 0.3333, 0.1797], ["C", 0.8333, 0.6667, 0.1797], ["C", 0.8333, 0.1667, 0.1797], ["Si", 1.0, 0.5, 0.2214], ["Si", 0.1667, 0.8333, 0.2214], ["Si", 0.0, 0.0, 0.2214], ["Si", 0.1667, 0.3333, 0.2214], ["Si", 0.3333, 0.6667, 0.2214], ["Si", 0.3333, 0.1667, 0.2214], ["Si", 0.5, 0.5, 0.2214], ["Si", 0.6667, 0.8333, 0.2214], ["Si", 0.5, 1.0, 0.2214], ["Si", 0.6667, 0.3333, 0.2214], ["Si", 0.8333, 0.6667, 0.2214], ["Si", 0.8333, 0.1667, 0.2214], ["C", 0.1667, 0.6667, 0.2352], ["C", 0.3333, 0.0, 0.2352], ["C", 0.1667, 0.1667, 0.2352], ["C", 0.3333, 0.5, 0.2352], ["C", 0.5, 0.8333, 0.2352], ["C", 0.5, 0.3333, 0.2352], ["C", 0.6667, 0.6667, 0.2352], ["C", 0.8333, 0.0, 0.2352], ["C", 0.6667, 0.1667, 0.2352], ["C", 0.8333, 0.5, 0.2352], ["C", 0.0, 0.8333, 0.2352], ["C", 0.0, 0.3333, 0.2352], ["H", 0.1667, 0.6667, 0.2587], ["H", 0.3333, 0.0, 0.2587], ["H", 0.1667, 0.1667, 0.2587], ["H", 0.3333, 0.5, 0.2587], ["H", 0.5, 0.8333, 0.2587], ["H", 0.5, 0.3333, 0.2587], ["H", 0.6667, 0.6667, 0.2587], ["H", 0.8333, 0.0, 0.2587], ["H", 0.6667, 0.1667, 0.2587], ["H", 0.8333, 0.5, 0.2587], ["H", 0.0, 0.8333, 0.2587], ["H", 0.0, 0.3333, 0.2587], ["Al", 0.4925, 0.969, 0.6754], ["Y", 0.6397, 0.5766, 0.7373], ["Y", 0.0101, 0.2752, 0.7935], ["O", 0.2711, 0.3247, 0.6887], ["Al", 0.7727, 0.934, 0.7945], ["O", 0.0455, 0.3566, 0.7433], ["Y", 0.3803, 0.8091, 0.7944], ["Al", 0.1629, 0.1017, 0.9325], ["Al", 0.9065, 0.7114, 0.7833], ["Y", 0.5211, 0.2694, 0.8435], ["O", 0.0233, 0.0319, 0.9631], ["O", 0.4582, 0.33, 0.7514], ["O", 0.1861, 0.3317, 0.636], ["O", 0.1749, 0.8116, 0.6381], ["O", 0.1746, 0.3598, 0.8381], ["N", 0.5362, 0.3617, 0.9058], ["Y", 0.8266, 0.1764, 0.7265], ["O", 0.2918, 0.7937, 0.8386], ["O", 0.9224, 0.067, 0.8194], ["O", 0.6576, 0.8354, 0.9621], ["O", 0.2201, 0.2715, 0.9138], ["O", 0.6332, 0.8103, 0.6391], ["O", 0.697, 0.3378, 0.6403], ["N", 0.3262, 0.1533, 0.641], ["Y", 0.064, 0.3187, 0.6736], ["O", 0.7013, 0.253, 0.7477], ["Al", 0.3289, 0.4268, 0.8131], ["O", 0.1417, 0.9806, 0.7184], ["Y", 0.1277, 0.0368, 0.8083], ["O", 0.8645, 0.0603, 0.7638], ["O", 0.3155, 0.2332, 0.8633], ["O", 0.3954, 0.0547, 0.7561], ["O", 0.8722, 0.1847, 0.8786], ["Y", 0.0326, 0.5632, 0.7279], ["Al", 0.7684, 0.3874, 0.7752], ["O", 0.162, 0.8226, 0.9635], ["Al", 0.4531, 0.2061, 0.7793], ["O", 0.8989, 0.3971, 0.8024], ["Y", 0.178, 0.9712, 0.67], ["O", 0.0247, 0.5016, 0.8584], ["O", 0.3128, 0.6615, 0.6384], ["Al", 0.355, 0.7037, 0.7208], ["N", 0.2493, 0.7498, 0.7461], ["Al", 0.8869, 0.7718, 0.8555], ["O", 0.5114, 0.4789, 0.8206], ["O", 0.8362, 0.1896, 0.9618], ["O", 0.6308, 0.4327, 0.7014], ["Al", 0.7227, 0.4672, 0.8947], ["O", 0.8494, 0.1736, 0.6402], ["O", 0.4697, 0.9794, 0.9618], ["Al", 0.6417, 0.7002, 0.8814], ["Al", 0.8226, 0.3482, 0.9486], ["Al", 0.8945, 0.5002, 0.8329], ["N", 0.4377, 0.573, 0.8874], ["Al", 0.5117, 0.3434, 0.9456], ["O", 0.3198, 0.8044, 0.9096], ["Y", 0.5189, 0.2098, 0.7166], ["O", 0.9808, 0.4982, 0.9652], ["O", 0.0145, 0.5015, 0.6389], ["N", 0.751, 0.7579, 0.7802], ["N", 0.863, 0.6475, 0.823], ["O", 0.2404, 0.9977, 0.9178], ["Al", 0.2198, 0.9125, 0.7454], ["O", 0.3709, 0.0068, 0.6922], ["Al", 0.3818, 0.3744, 0.8927], ["Al", 0.7544, 0.2381, 0.6615], ["O", 0.8396, 0.6771, 0.9638], ["Y", 0.6786, 0.9922, 0.8548], ["O", 0.8852, 0.3576, 0.6889], ["Y", 0.2956, 0.9474, 0.8714], ["O", 0.6518, 0.119, 0.6899], ["O", 0.5212, 0.0065, 0.6385], ["N", 0.6563, 0.328, 0.9634], ["Y", 0.9714, 0.6748, 0.9312], ["O", 0.5225, 0.0721, 0.8611], ["N", 0.8609, 0.434, 0.9132], ["O", 0.9322, 0.0851, 0.6982], ["O", 0.617, 0.3097, 0.7983], ["O", 0.3529, 0.1198, 0.8114], ["N", 0.4347, 0.5892, 0.7284], ["Y", 0.4567, 0.7109, 0.9288], ["O", 0.6148, 0.9371, 0.8061], ["Y", 0.0787, 0.1555, 0.8705], ["O", 0.0132, 0.001, 0.6392], ["Y", 0.934, 0.9235, 0.7357], ["O", 0.3323, 0.1882, 0.9622], ["Al", 0.6768, 0.6495, 0.8161], ["O", 0.2111, 0.5737, 0.6904], ["N", 0.8037, 0.6666, 0.8909], ["Y", 0.8054, 0.5457, 0.6713], ["Y", 0.2753, 0.3666, 0.7368], ["O", 0.8357, 0.701, 0.6385], ["N", 0.072, 0.8822, 0.7731], ["O", 0.0677, 0.9308, 0.8531], ["O", 0.754, 0.3872, 0.8594], ["Al", 0.3147, 0.9123, 0.9393], ["Al", 0.8887, 0.3575, 0.8803], ["O", 0.7868, 0.756, 0.7032], ["Y", 0.4494, 0.6212, 0.6708], ["N", 0.4946, 0.4876, 0.6413], ["Al", 0.152, 0.6522, 0.6594], ["O", 0.4818, 0.8221, 0.6937], ["O", 0.0365, 0.6798, 0.6862], ["O", 0.3153, 0.6496, 0.9649], ["O", 0.655, 0.8644, 0.8997], ["N", 0.8528, 0.563, 0.7566], ["N", 0.718, 0.7869, 0.8455], ["O", 0.2227, 0.2877, 0.7862], ["Al", 0.3395, 0.3174, 0.6532], ["O", 0.4921, 0.487, 0.9629], ["Y", 0.8239, 0.0024, 0.9324], ["Y", 0.8215, 0.9009, 0.6653], ["Y", 0.2621, 0.5893, 0.8556], ["O", 0.9984, 0.0164, 0.9086], ["O", 0.3365, 0.5965, 0.8082]]}, "definitions": "The barrier for holes is the channel's valence edge less the insulator's, and that for electrons is the insulator's conduction edge less the channel's. By our own rule, the glass's valence edge passes over one filled level for every 20 anions, which in oxides usually puts it 0.2 to 0.7 eV under the highest, and with nitrogen can put it further. Its conduction edge passes over up to as many empty levels that are spread over fewer than ten atoms.", "run_times": ["r²SCAN and HSE06 on the channel's crystal (8 atoms): 8 s on 16 vCPUs (Intel Xeon).", "melt, quench and vibrations of the glass with PET-MAD, 6 runs (109 atoms): 2,263 to 2,664 s each on 4 vCPUs (AMD EPYC).", "r²SCAN relaxation of the glass in the DFT code, 6 runs (109 atoms): 154 to 628 s each on 16 vCPUs (AMD EPYC, Intel Xeon).", "levels of the glass in the DFT code, once with HSE06 and twice with dielectric-dependent PBE0, 6 runs (109 atoms): 159 to 283 s each on 16 vCPUs (AMD EPYC).", "melt and quench of the insulator on the channel with PET-MAD, 10 runs (283 atoms): 1,010 to 1,632 s each on 16 vCPUs (AMD EPYC, Intel Xeon).", "r²SCAN relaxation of the stack in the DFT code, 10 runs (379 atoms): 180 to 387 s each on 16 vCPUs (AMD EPYC, Intel Xeon)."]}